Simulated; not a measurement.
{"material": "amorphous SiO₂/largely crystalline HfO₂ with an oxide layer of Ti, at 10.9×10¹⁴ cations/cm²", "family": "thinner and thicker dipole layers between amorphous silica and largely crystalline hafnia", "design": {"dopant": "Ti", "codopant": null, "share": 50, "cations": 12}, "added_cations_1e14_per_cm2": {"Ti": 10.88}, "method": "Learned potentials made this structure. NEP89 quenched the two films, and PET-MAD relaxed them, and then, with every mass set to 25 u, melted the middle of the stack at 5000 K, held it at 3200 K for 4.5 ps, cooled it to 1400 K in 9 ps and then to 100 K, and relaxed it. r²SCAN at 500 eV (PAW, Γ point, dipole correction) then relaxed it for up to 12 steps, towards 0.12 eV/Å. Atoms tagged 0 stayed where the potentials put them, and those tagged 2 moved as one body. The undoped stacks' and crystalline oxides' values were calculated beforehand in the DFT code, with the same PAW files. A threshold shift is the vacuum step of a blank, which is the same stack with a layer of HfO₂, less this stack's. The blank's layer has as many cations as this one. What HSE06 adds to the blank is taken from a blank with eight. No cell was tested for whether bonds still join the silica to the hafnia.", "check_against_measurements": "At this dose the method failed its check. With La, Al and Y, mean shifts from the blank were 0.37 V off, where predicting no shift gives 0.29, though the three came out in the measured order. From the stack with no layer, which wasn't the check's zero, they were 0.20 V off. The measured values were interpolated or scaled from other doses, and the other elements and quantities are unchecked at this one. Measured with Ti alone, in other stacks: about +0.25 V for 1 nm of its oxide (Maeng et al., Applied Physics Letters 96, 082905, 2010).", "limits": "There is no silicon channel, gate metal or fixed charge, and the layer was put at the interface by hand. The potentials have no explicit long-range electrostatics. PET-MAD's energies favour large dipoles more than r²SCAN's do, so it probably exaggerates differences between layers. The slab's free faces can set its gap. The melt's height is fixed by an assumed volume for each oxide, which the added thickness mostly repeats.", "note": "This is one small glass. Its step scatters from glass to glass by 0.6 to 1.2 V, depending on the layer, so only the mean of many is a prediction. A state's shares are as the DFT code divides it among the atoms, and another division would give other shares.", "zero_of_the_shifts": "The blank only adds HfO₂ to HfO₂, which should shift nothing, yet its vacuum step lies 0.41 ± 0.05 V from that of the stack with no layer, for an unknown cause. So the zero of these shifts is unsure by about that much, and those from the blank were mostly more negative than the measured ones. This layer's mean shift is negative from the blank and positive from the stack with no layer, so the calculation doesn't show which way it moves a threshold.", "threshold_shift_of_all_cells_V": {"mean": -0.198, "standard_error": 0.073, "cells": 126, "mean_from_the_stack_with_no_layer": 0.211}, "r2SCAN": {"vacuum_step_hafnia_less_silica_eV": -1.84, "slab_gap_eV": 3.257, "highest_filled_state_shares": {"O": 0.93, "Si": 0.0, "Hf": 0.03, "Ti": 0.04}, "lowest_empty_state_shares": {"O": 0.19, "Si": 0.0, "Hf": 0.02, "Ti": 0.79}, "threshold_shift_V": 0.315, "largest_force_left_eV_per_angstrom": 0.087, "dopants": {"Ti": {"effective_coordination_number": 4.28, "oxygen_bond_angstrom": 1.858, "share_of_its_oxygens_on_Si": 0.23, "share_of_its_oxygens_on_Hf": 0.46}}, "Si_O_Si_bridges": 44, "oxygens_on_one_Si": 8, "O_O_bonds": 0}, "structure_from_the_learned_potentials": {"cell_angstrom": [10.5, 10.5, 30.0], "elements": "O O Si Si O O O O O Si O O O Si Si Si O O Si O Si O O Si O Si O Si O O O O O O O Si Si O Si O Si Si Si O O O Si Si O Si O O O O Si O O Si O O O O O O Si O O O O O Si O Hf O O O O Hf Hf Hf O O O O O Hf O Hf O Hf O O O O Hf Hf O O Hf O O O Hf Hf Hf O O O O Hf O O Hf O O Hf Hf O O O O O O O O Hf O Hf O O O O Hf O O O Hf Hf O Hf O O Hf O O Ti Ti O O O O O O Ti Ti O O O O O Ti O O Ti O O Ti Ti Ti O O O Ti O Ti O O O O Ti", "tags": "010111000101001111101011001110110110000000100001010000011011101101010011221212221111212121112222121211121222112221121122122111121112122122211212111111111111111111111111111111111111", "positions_angstrom": [[4.548, 9.423, 6.192], [9.815, 3.568, 9.221], [1.286, 8.733, 8.801], [0.68, 2.772, 9.592], [3.864, 2.45, 10.79], [3.64, 0.114, 9.897], [8.358, 1.677, 8.363], [8.595, 7.397, 7.656], [8.01, 4.345, 7.468], [4.378, 6.159, 10.156], [7.079, 8.586, 5.703], [0.506, 2.102, 11.051], [4.397, 6.359, 8.579], [4.321, 5.8, 7.083], [5.354, 8.209, 11.93], [6.092, 2.756, 14.17], [8.766, 8.736, 9.874], [8.518, 5.286, 12.68], [9.431, 6.158, 11.67], [0.946, 1.65, 8.345], [9.335, 7.393, 9.1], [2.76, 8.645, 8.114], [5.948, 1.34, 9.601], [4.226, 3.679, 11.749], [8.089, 6.135, 5.476], [7.242, 4.876, 6.123], [6.8, 8.936, 11.851], [4.328, 1.517, 9.591], [6.799, 5.48, 19.443], [6.336, 0.711, 5.221], [3.981, 9.083, 11.918], [2.81, 6.34, 10.572], [6.229, 2.314, 7.26], [7.226, 1.65, 13.785], [2.814, 4.37, 12.155], [0.662, 1.818, 6.734], [0.393, 9.435, 6.127], [3.767, 2.085, 8.194], [6.037, 2.273, 5.662], [2.039, 2.406, 6.158], [8.977, 3.139, 7.932], [6.831, 1.205, 8.261], [2.841, 9.942, 11.131], [0.237, 0.528, 5.828], [6.647, 10.227, 7.64], [4.456, 2.57, 5.522], [3.451, 2.866, 6.777], [8.392, 8.91, 11.458], [1.895, 8.942, 5.685], [1.863, 5.107, 11.049], [9.952, 2.892, 6.649], [6.951, 3.549, 5.151], [3.434, 4.455, 7.059], [9.718, 8.455, 5.533], [8.378, 7.651, 6.069], [4.981, 4.785, 10.808], [1.705, 4.038, 9.805], [3.227, 8.516, 6.54], [8.855, 10.344, 12.023], [0.467, 5.611, 11.691], [2.248, 0.405, 12.296], [3.613, 6.975, 6.212], [4.979, 3.025, 13.002], [5.353, 7.339, 10.589], [6.135, 9.835, 6.142], [8.933, 6.166, 10.106], [0.512, 7.299, 8.978], [9.232, 7.699, 12.185], [0.296, 9.447, 7.74], [5.799, 5.492, 6.517], [7.952, 5.241, 14.211], [1.571, 9.266, 10.323], [1.397, 0.152, 23.319], [5.232, 8.906, 22.84], [1.167, 7.104, 21.199], [0.029, 0.156, 24.792], [0.779, 0.194, 21.042], [9.234, 1.901, 24.42], [1.396, 7.152, 23.318], [9.234, 8.9, 24.422], [0.59, 2.176, 16.202], [9.044, 1.499, 19.375], [3.672, 0.126, 20.842], [6.722, 4.235, 14.293], [5.277, 7.155, 24.798], [7.637, 7.44, 19.035], [8.089, 0.151, 24.848], [5.212, 5.445, 20.735], [2.509, 1.902, 23.036], [10.493, 5.374, 20.744], [9.091, 4.596, 15.176], [6.524, 1.83, 19.22], [0.03, 7.154, 24.793], [8.089, 3.652, 24.847], [3.982, 8.9, 24.423], [6.646, 7.152, 23.324], [3.942, 3.666, 20.744], [10.482, 5.408, 22.835], [2.325, 0.148, 19.281], [7.757, 1.902, 23.036], [3.772, 8.829, 18.994], [9.26, 6.916, 20.305], [7.592, 3.562, 19.194], [1.397, 3.652, 23.319], [5.009, 8.94, 20.778], [8.088, 7.151, 24.849], [5.278, 0.154, 24.797], [7.758, 5.403, 23.035], [4.044, 5.379, 18.852], [5.096, 1.814, 20.689], [7.76, 8.901, 23.036], [5.278, 3.654, 24.799], [3.981, 5.401, 24.425], [1.281, 8.803, 19.364], [5.362, 2.283, 15.542], [3.982, 1.9, 24.425], [7.52, 0.125, 18.51], [6.412, 7.282, 21.152], [10.482, 8.906, 22.836], [5.231, 5.406, 22.841], [3.892, 7.075, 20.827], [0.029, 3.653, 24.791], [2.836, 3.653, 24.847], [6.231, 9.082, 19.168], [1.202, 3.655, 21.233], [10.427, 2.11, 20.747], [6.428, 3.584, 21.127], [6.646, 0.151, 23.325], [6.246, 0.144, 21.259], [9.188, 3.832, 20.582], [6.443, 3.957, 17.531], [2.837, 0.151, 24.847], [2.476, 7.115, 19.338], [10.482, 1.907, 22.834], [2.51, 8.902, 23.032], [3.846, 1.794, 18.951], [9.233, 5.402, 24.421], [6.645, 3.652, 23.324], [5.23, 1.907, 22.841], [2.726, 3.636, 19.158], [8.7, 6.354, 17.612], [2.836, 7.152, 24.846], [10.311, 8.75, 20.702], [2.509, 5.402, 23.034], [2.903, 1.512, 15.444], [4.392, 7.013, 14.778], [5.392, 5.392, 17.467], [7.914, 8.817, 17.329], [4.574, 8.501, 15.801], [7.544, 6.685, 14.865], [1.268, 2.104, 19.203], [1.096, 4.88, 16.251], [0.52, 0.2, 17.714], [1.055, 1.693, 12.741], [9.89, 1.767, 17.609], [10.18, 7.131, 15.73], [2.306, 7.252, 17.323], [5.63, 0.179, 17.317], [2.62, 6.868, 14.449], [8.486, 9.405, 14.72], [1.873, 3.329, 15.608], [3.045, 0.023, 17.321], [3.208, 3.34, 17.129], [4.214, 1.655, 16.801], [8.687, 9.322, 19.73], [1.548, 3.068, 13.838], [8.603, 0.418, 13.732], [9.786, 5.149, 16.71], [8.508, 7.947, 15.812], [5.275, 7.234, 13.211], [1.373, 5.319, 19.236], [8.451, 1.04, 16.932], [1.513, 7.47, 15.754], [1.407, 9.267, 15.357], [1.57, 0.328, 16.182], [4.715, 5.546, 15.799], [10.303, 1.038, 13.889], [5.882, 7.173, 17.712], [9.35, 3.67, 17.857], [4.968, 8.979, 17.515]]}, "structure_after_r2SCAN": {"cell_angstrom": [10.5, 10.5, 30.0], "elements": "O O Si Si O O O O O Si O O O Si Si Si O O Si O Si O O Si O Si O Si O O O O O O O Si Si O Si O Si Si Si O O O Si Si O Si O O O O Si O O Si O O O O O O Si O O O O O Si O Hf O O O O Hf Hf Hf O O O O O Hf O Hf O Hf O O O O Hf Hf O O Hf O O O Hf Hf Hf O O O O Hf O O Hf O O Hf Hf O O O O O O O O Hf O Hf O O O O Hf O O O Hf Hf O Hf O O Hf O O Ti Ti O O O O O O Ti Ti O O O O O Ti O O Ti O O Ti Ti Ti O O O Ti O Ti O O O O Ti", "tags": "010111000101001111101011001110110110000000100001010000011011101101010011221212221111212121112222121211121222112221121122122111121112122122211212111111111111111111111111111111111111", "positions_angstrom": [[4.548, 9.423, 6.192], [9.824, 3.561, 9.221], [1.286, 8.733, 8.801], [0.695, 2.777, 9.583], [3.847, 2.412, 10.795], [3.656, 0.088, 9.875], [8.358, 1.677, 8.363], [8.595, 7.397, 7.656], [8.01, 4.345, 7.468], [4.43, 6.132, 10.146], [7.079, 8.586, 5.703], [0.552, 2.079, 11.034], [4.397, 6.359, 8.579], [4.321, 5.8, 7.083], [5.43, 8.179, 11.893], [6.179, 2.73, 14.092], [8.786, 8.723, 9.858], [8.591, 5.239, 12.639], [9.479, 6.138, 11.632], [0.946, 1.65, 8.345], [9.343, 7.379, 9.087], [2.76, 8.645, 8.114], [5.948, 1.349, 9.602], [4.255, 3.65, 11.721], [8.089, 6.135, 5.476], [7.242, 4.876, 6.123], [6.853, 8.951, 11.837], [4.327, 1.502, 9.582], [6.917, 5.452, 19.387], [6.336, 0.711, 5.221], [4.039, 9.022, 11.868], [2.871, 6.342, 10.589], [6.229, 2.314, 7.26], [7.3, 1.626, 13.688], [2.865, 4.37, 12.147], [0.662, 1.818, 6.734], [0.393, 9.435, 6.127], [3.767, 2.085, 8.194], [6.037, 2.273, 5.662], [2.039, 2.406, 6.158], [8.977, 3.139, 7.932], [6.831, 1.205, 8.261], [2.884, 9.89, 11.109], [0.237, 0.528, 5.828], [6.647, 10.227, 7.64], [4.456, 2.57, 5.522], [3.451, 2.866, 6.777], [8.442, 8.891, 11.44], [1.895, 8.942, 5.685], [1.915, 5.106, 11.038], [9.952, 2.892, 6.649], [6.951, 3.549, 5.151], [3.434, 4.455, 7.059], [9.718, 8.455, 5.533], [8.378, 7.651, 6.069], [5.015, 4.732, 10.759], [1.725, 4.039, 9.8], [3.227, 8.516, 6.54], [8.953, 10.317, 11.988], [0.522, 5.619, 11.673], [2.306, 0.337, 12.299], [3.613, 6.975, 6.212], [5.04, 3.003, 12.959], [5.452, 7.276, 10.577], [6.135, 9.835, 6.142], [8.954, 6.142, 10.084], [0.512, 7.299, 8.978], [9.268, 7.671, 12.16], [0.296, 9.447, 7.74], [5.799, 5.492, 6.517], [8.044, 5.195, 14.168], [1.588, 9.24, 10.329], [1.48, 0.127, 23.246], [5.315, 8.881, 22.767], [1.281, 7.073, 21.125], [0.111, 0.131, 24.719], [0.898, 0.168, 20.968], [9.317, 1.877, 24.347], [1.479, 7.127, 23.245], [9.317, 8.875, 24.349], [0.734, 2.137, 16.144], [9.174, 1.459, 19.3], [3.791, 0.09, 20.767], [6.802, 4.204, 14.242], [5.36, 7.13, 24.725], [7.771, 7.41, 18.969], [8.172, 0.127, 24.775], [5.319, 5.416, 20.652], [2.592, 1.877, 22.963], [10.608, 5.346, 20.667], [9.184, 4.537, 15.122], [6.655, 1.802, 19.149], [0.112, 7.13, 24.72], [8.171, 3.628, 24.774], [4.064, 8.876, 24.35], [6.728, 7.127, 23.252], [4.058, 3.642, 20.652], [10.564, 5.383, 22.762], [2.448, 0.117, 19.209], [7.84, 1.877, 22.963], [3.9, 8.79, 18.918], [9.391, 6.894, 20.224], [7.709, 3.536, 19.119], [1.479, 3.627, 23.246], [5.13, 8.909, 20.699], [8.171, 7.126, 24.776], [5.36, 0.129, 24.724], [7.84, 5.378, 22.962], [4.161, 5.362, 18.772], [5.217, 1.786, 20.607], [7.842, 8.876, 22.963], [5.36, 3.629, 24.726], [4.064, 5.376, 24.352], [1.411, 8.774, 19.294], [5.487, 2.255, 15.482], [4.065, 1.876, 24.352], [7.661, 0.097, 18.439], [6.522, 7.258, 21.081], [10.565, 8.881, 22.763], [5.314, 5.382, 22.768], [4.002, 7.045, 20.751], [0.111, 3.628, 24.718], [2.919, 3.628, 24.774], [6.361, 9.064, 19.095], [1.305, 3.632, 21.169], [10.55, 2.086, 20.667], [6.538, 3.555, 21.056], [6.729, 0.126, 23.252], [6.364, 0.118, 21.187], [9.311, 3.806, 20.49], [6.566, 3.934, 17.459], [2.92, 0.127, 24.774], [2.59, 7.082, 19.263], [10.564, 1.882, 22.761], [2.593, 8.877, 22.959], [3.973, 1.761, 18.879], [9.316, 5.377, 24.348], [6.728, 3.628, 23.252], [5.313, 1.882, 22.768], [2.856, 3.615, 19.058], [8.817, 6.304, 17.559], [2.919, 7.127, 24.773], [10.439, 8.723, 20.625], [2.592, 5.377, 22.961], [3.041, 1.467, 15.373], [4.466, 6.981, 14.726], [5.517, 5.372, 17.388], [8.043, 8.776, 17.265], [4.662, 8.473, 15.733], [7.648, 6.639, 14.826], [1.391, 2.087, 19.128], [1.202, 4.825, 16.196], [0.65, 0.164, 17.644], [1.118, 1.638, 12.708], [10.026, 1.732, 17.539], [10.285, 7.072, 15.674], [2.403, 7.231, 17.24], [5.758, 0.143, 17.24], [2.706, 6.835, 14.368], [8.576, 9.365, 14.654], [2.005, 3.298, 15.54], [3.168, -0.017, 17.258], [3.334, 3.296, 17.049], [4.345, 1.612, 16.728], [8.821, 9.296, 19.656], [1.662, 3.003, 13.787], [8.68, 0.392, 13.68], [9.9, 5.104, 16.648], [8.622, 7.913, 15.742], [5.378, 7.204, 13.178], [1.496, 5.281, 19.162], [8.589, 1.001, 16.858], [1.607, 7.453, 15.674], [1.491, 9.243, 15.268], [1.703, 0.289, 16.115], [4.792, 5.509, 15.746], [10.361, 1.025, 13.885], [6.012, 7.149, 17.648], [9.468, 3.629, 17.793], [5.097, 8.945, 17.439]]}, "run_times": ["melt and quench of 2 cells with the learned potential PET-MAD, 64 runs (180 atoms): 2,387 to 5,662 s each on 4 vCPUs (AMD EPYC, Intel Xeon).", "r²SCAN relaxation, 128 runs (180 atoms): 97 to 650 s each on 16 vCPUs (AMD EPYC, Intel Xeon).", "HSE06 single point, 4 runs (180 atoms): 464 to 600 s each on 16 vCPUs (AMD EPYC)."]}